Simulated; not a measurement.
{"property": "how strain changes a point defect's energies", "host": "zinc-blende CdTe", "formula": "CdTe", "defect": "Hg on a site of Cd", "symbol": "Hg_Cd", "method": "Plane-wave PAW DFT, in a supercell of 256 sites with one k-point away from Γ, Gaussian smearing of 0.01 eV and no symmetry, at 0 K and without vibrations, dispersion or spin–orbit coupling. Each charge starts from its own lowest site, structure and spin, which a search of many sites, rebonded shapes and random moves had found in r²SCAN and HSE06, without strain. HSE06 relaxed the atoms to 0.005 eV/Å without strain, and to 0.01 at each strain of the series. DD-r²SCAN and r²SCAN each moved the atoms again, without strain. Each method has its own lattice and elastic constants, and its cutoff's middle is 390 eV in HSE06, 450 eV in DD-r²SCAN and 450 eV in r²SCAN. DD-r²SCAN is a dielectric-dependent global hybrid on r²SCAN, whose 13.3% of exact exchange is the inverse of r²SCAN's optical permittivity. Each relaxed cell was searched for lower electronic states. A strained one starts from the unstrained structure and magnetic order, so another form may come lower under strain. Dipoles come from the stress less the perfect supercell's, averaged over the defect's own symmetry.", "known_error": "Against measurements, and as a share of their mean size, HSE06 missed the volumes of 12 dopants in Si, Ge, GaAs and diamond by 20% on average, the pressure shifts of 16 levels in Si, Ge, GaAs and InP by 19%, and the traceless dipoles of 6 defects in Si and diamond by 26%, with every clear sign right. Most of those levels' shifts are largely the band's own. No other host was checked, and so no oxide or nitride.", "definitions": "Strain and stress are positive in tension. The conventional cell's a lies along x and its b in the plane of x and y, and tensors are listed as xx, yy, zz, yz, xz and xy. The elastic dipole is minus the formation energy's slope in the strain, with the atoms' chemical potentials fixed. The relaxation volume is that energy's slope in the pressure, where 1 Å³ is 6.24 meV/GPa. It's the crystal's change of volume at a fixed number of sites. An atom's listed neighbours are only its nearest, and may leave out bonds that are over about a tenth longer. Under biaxial strain the crystal is a film on the named plane with a free face, and under uniaxial stress a bar along the named direction with free sides, both by linear elasticity.", "notes": [], "host_crystal": {"space_group": "F-43m", "a_b_c_Å": {"HSE06": [6.564, 6.564, 6.564], "DD-r²SCAN": [6.542, 6.542, 6.542], "r²SCAN": [6.557, 6.557, 6.557]}, "volume_per_atom_Å3": {"HSE06": 35.35, "DD-r²SCAN": 34.99, "r²SCAN": 35.25}, "bulk_modulus_GPa": {"HSE06": 40, "DD-r²SCAN": 42, "r²SCAN": 40}, "elastic_constants_in_HSE06_GPa": {"C11": 52, "C12": 33, "C44": 20}, "band_gap_eV": {"HSE06": 1.5, "DD-r²SCAN": 1.83, "r²SCAN": 1.17}, "gap_under_pressure_meV_per_GPa": {"HSE06": 86.0, "DD-r²SCAN": 83.7, "r²SCAN": 79.7}}, "states": [{"charge": 0, "net_spin_μB": 0, "structure_in_HSE06": {"point_group_within_0.04_Å": "-43m", "in_words": "One Hg has 4 Te at 2.84 to 2.85 Å, and lies on a site of Cd, which in the perfect crystal has 4 neighbours at a mean 2.84 Å.", "nearest_atoms_Å": ["Hg 0.00 0.00 0.00", "Te -1.64 -1.64 -1.64", "Te 1.64 1.64 -1.64", "Te 1.64 -1.64 1.64", "Te -1.64 1.64 1.64"]}, "Bader_charges_and_volumes_in_HSE06": "Hg +0.23 e and 29.9 Å³; the perfect host's Cd +0.63 e and 24.9 Å³; the perfect host's Te -0.63 e and 45.7 Å³", "elastic_dipole_eV": {"HSE06": [0.0, 0.0, 0.0, 0.0, 0.0, 0.0], "DD-r²SCAN": [0.0, 0.0, 0.0, 0.0, 0.0, 0.0], "r²SCAN": [0.1, 0.1, 0.1, 0.0, 0.0, 0.0]}, "relaxation_volume_Å3": {"HSE06": 0.0, "DD-r²SCAN": 0.0, "r²SCAN": 0.5}, "slopes_of_the_formation_energy": {"meV_per_%_of_biaxial_strain": {"(0 0 1)": {"HSE06": 0, "DD-r²SCAN": 0, "r²SCAN": -1}}, "meV_per_%_of_strain_under_uniaxial_stress": {"[1 1 0]": {"HSE06": 0, "DD-r²SCAN": 0, "r²SCAN": 0}}}}], "agreement_of_the_methods": "Each of the defect's volumes and slopes has 3 methods. All are close to zero in every method.", "series_in_HSE06": {"hydrostatic_pressure": {"volume_change_%": [-1.5, 0.0, 1.5], "pressure_GPa": [0.61, 0.0, -0.57], "band_gap_eV": [1.552, 1.501, 1.45], "charge_0": {"change_in_formation_energy_meV": [0, 0, -0.0], "mean_distance_from_Hg_to_its_4_nearest_Te_Å": [2.83, 2.844, 2.858]}}, "biaxial_strain_on_(0 0 1)": {"strain_%": [-2.0, -1.0, 0.0, 1.0, 2.0], "stress_GPa": [-0.88, -0.43, 0.0, 0.41, 0.79], "volume_change_per_unit_strain": 0.7, "band_gap_eV": [1.487, 1.497, 1.501, 1.427, 1.356], "charge_0": {"change_in_formation_energy_meV": [0, 0.0, 0, 0.0, 0], "mean_distance_from_Hg_to_its_4_nearest_Te_Å": [2.831, 2.838, 2.844, 2.851, 2.858]}}, "uniaxial_stress_along_[1 1 0]": {"strain_%": [-1.0, 0.0, 1.0], "stress_GPa": [-0.42, 0.0, 0.41], "volume_change_per_unit_strain": 0.35, "band_gap_eV": [1.472, 1.501, 1.464], "charge_0": {"change_in_formation_energy_meV": [0, 0, 0.0], "mean_distance_from_Hg_to_its_4_nearest_Te_Å": [2.841, 2.844, 2.847]}}}, "run_times": ["HSE06 relaxation and search for lower states of the perfect supercell, in the DFT code (256 atoms): 171 s on one H100.", "HSE06 relaxation and search for lower states, in the DFT code (256 atoms): 173 s on one H100.", "HSE06 relaxations and searches for lower states under strain of the perfect supercell, in the DFT code, 3 runs (256 atoms): 313 to 651 s each on one H100.", "HSE06 relaxations and searches for lower states under strain, in the DFT code (256 atoms): 1,294 s on one H100.", "DD-r²SCAN relaxation and search for lower states of the perfect supercell, in the DFT code (256 atoms): 246 s on one H100.", "DD-r²SCAN relaxation and search for lower states, in the DFT code (256 atoms): 265 s on one H100.", "r²SCAN relaxation and search for lower states of the perfect supercell, in the DFT code (256 atoms): 874 s on 32 vCPUs (Intel Xeon).", "r²SCAN relaxation and search for lower states, in the DFT code (256 atoms): 745 s on 32 vCPUs (AMD EPYC 9755)."]}